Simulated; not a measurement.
{"formula": "Fe2TiIn", "space_group": "P4/mmm", "property": "relaxed structure and formation energy", "method": {"name": "r²SCAN", "program": "dft", "known_error": "On magnetic metals in our tests, it missed measured formation enthalpies by 0.08 eV per atom and volumes by 2% on average. Its competing phases and elements may have used any of our builds. Put on one zero, their energies agreed within 0.13 meV per atom in nine of ten, but about one magnetic run in fifty ended in another state."}, "notes": ["A learned potential took the relaxation's first steps, and DFT finished it. No distortion of lower symmetry was looked for, except any that an order of spins or orbitals brings, so the crystal may be unstable against one.", "The hull is built from a list of measured and predicted phases of these elements, in the same method. Most of those were relaxed by a learned potential and then loosely by DFT, which in a few left the potential's cell as it was.", "In our tests the cohesive energies of 22 transition metals missed by 0.4 eV per atom on average, and a compound carries its elements' errors in proportion.", "The states at the Fermi level are averaged over about 0.1 eV.", "r²SCAN puts the magnetic metals Cr, Fe and Co too low in energy beside many of their compounds, so one that has been made can seem unstable, most of all where that element is among its competing phases. In our tests, the formation energies of CoSb, Co₂P, Zr₂Co, HfCo₂, FeGe, FeSi and Cr₃Si lay about 0.1 to 0.2 eV per atom above measured ones, but those of Pt's alloys with Cr or Fe (CrPt₃, FePt, FePt₃ and Fe₃Pt) lay about as far below.", "r²SCAN can give a metal moments that are too large, or that the real one lacks, and can choose the wrong order."], "structure": {"cell": {"a": 4.197, "c": 3.458}, "sites": [["Fe", "2e", 0, 0.5, 0.5], ["Ti", "1a", 0, 0, 0], ["In", "1c", 0.5, 0.5, 0]], "relaxed_in": "r²SCAN", "before_relaxation": {"source": "a guess, made by putting other elements into a known structure and scaling its cell", "space_group": "P4/mmm", "cell": {"a": 4.129, "c": 3.272}, "sites": [["Fe", "2e", 0, 0.5, 0.5], ["Ti", "1a", 0, 0, 0], ["In", "1c", 0.5, 0.5, 0]]}}, "values": {"formation_energy_eV_per_atom": 0.017, "energy_above_hull_meV_per_atom": 203, "cohesive_energy_eV_per_atom": 4.09, "band_gap_eV": 0.0, "states_at_fermi_level_per_eV_per_atom": 0.83, "unenhanced_sommerfeld_coefficient_mJ_per_K2_per_mol_of_atoms": 1.95, "density_g_per_cm3": 7.48, "volume_Å3_per_atom": 15.23, "magnetic_order": "ferrimagnetic", "kind_of_order_is_decided_in_this_method": true, "net_moment_μB_per_formula_unit": 3.58, "dimensions_of_bonding": 3, "is_polar": false, "nearest_neighbours_Å": {"Fe–In": 2.72, "Fe–Ti": 2.72}, "neighbours": {"Fe": "4 Ti at 2.72 Å, 4 In at 2.72 Å and 4 Fe at 2.97 Å [cuboctahedron]", "Ti": "8 Fe at 2.72 Å, 4 In at 2.97 Å and 2 Ti at 3.46 Å", "In": "8 Fe at 2.72 Å and 4 Ti at 2.97 Å [cuboctahedron]"}, "shortest_distances_of_other_pairs_Å": {"In–In": 3.46}, "lowest_mixture_of_other_formulas": [{"formula": "TiFe2", "space_group": "Fd-3m", "share_of_atoms": 0.45, "formation_energy_eV_per_atom": -0.218, "structure_is_by_analogy": true}, {"formula": "Ti2In5", "space_group": "P4/mbm", "share_of_atoms": 0.35, "formation_energy_eV_per_atom": -0.251, "structure_is_from": "the Materials Project"}, {"formula": "Fe", "share_of_atoms": 0.2}], "energy_above_that_mixture_meV_per_atom": 203}, "notes_on_the_results": {"notes": ["The formation energy is relative to ferromagnetic bcc Fe, ω-Ti (lower in r²SCAN than its usual form) and tetragonal In.", "Another structure of this formula, one from the Materials Project in space group Fm-3m, lies 27 meV per atom below the crystal. That structure has a formation energy of −0.010 eV per atom and 15.2 Å³ per atom, and is listed with 4 atoms in its primitive cell. On its own mesh of k-points, that structure's gap is zero in r²SCAN.", "The TiFe₂ in the mixture lies 7 meV per atom below a measured form, which is in space group P6_3/mmc (COD 1539904)."]}, "run_times": {"relaxation_and_ground_state": ["The learned potential PET-OMat, first guess at the structure, which DFT may not use (4 atoms): 11 s on 4 vCPUs (AMD EPYC).", "r²SCAN single point (4 atoms, 160 k-points, spin-polarised): 9 s on 4 vCPUs (AMD EPYC).", "r²SCAN relaxation, 2 runs (4 atoms, spin-polarised): 15 s (600 k-points, 4 steps) and 23 s (686 k-points, 7 steps) on 4 vCPUs (AMD EPYC).", "r²SCAN relaxation, 3 runs (spin-polarised): from 8 s (8 atoms, 7×7×7 k-mesh, 2 steps) to 14 s (4 atoms, 3,328 k-points, 4 steps) on 16 vCPUs (AMD EPYC), summing to 33 s.", "r²SCAN single point, 13 runs (light settings): from 5 s (4 atoms, 490 k-points) to 17 s (8 atoms, 252 k-points, spin-polarised) on 4 vCPUs (AMD EPYC), summing to 2.2 min.", "r²SCAN single point (8 atoms, 9×9×9 k-mesh, spin-polarised): 13 s on 16 vCPUs (AMD EPYC).", "r²SCAN single point with band energies (4 atoms, 3,328 k-points, bands at 312 k-points, spin-polarised): 10 s on 16 vCPUs (AMD EPYC).", "Together these used 28 vCPU-minutes."]}}